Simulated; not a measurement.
{"formula": "Sc6BiAs2P3", "space_group": "C2/m", "property": "relaxed structure and formation energy", "method": {"name": "r²SCAN", "program": "dft", "known_error": "On compounds other than oxides and halides in our tests, it missed measured formation enthalpies by 0.06 eV per atom and volumes by 1.6% on average. Its competing phases and elements may have used any of our builds. Put on one zero, their energies agreed within 0.13 meV per atom in nine of ten, but about one magnetic run in fifty ended in another state."}, "notes": ["A learned potential took the relaxation's first steps, and DFT finished it. No distortion of lower symmetry was looked for, except any that an order of spins or orbitals brings, so the crystal may be unstable against one.", "The values with spin–orbit coupling rest on a further run, with no atom moved. All the others leave it out.", "The hull is built from a list of measured and predicted phases of these elements, in the same method. Most of those were relaxed by a learned potential and then loosely by DFT, which in a few left the potential's cell as it was.", "In our tests the cohesive energies of 22 transition metals missed by 0.4 eV per atom on average, and a compound carries its elements' errors in proportion.", "Without spin–orbit coupling, which lowers free atoms of Tl, Pb, Bi and Po, the cohesive energy is too high.", "The states at the Fermi level are averaged over about 0.1 eV.", "A label such as Sc1 counts that element's sites, in the structure's order.", "Our list of phases has no other structure of this formula, so none was compared."], "values": {"formation_energy_eV_per_atom": -1.478, "energy_above_hull_meV_per_atom": 41, "cohesive_energy_eV_per_atom": 5.01, "band_gap_eV": 0.0, "states_at_fermi_level_per_eV_per_atom": 0.14, "unenhanced_sommerfeld_coefficient_mJ_per_K2_per_mol_of_atoms": 0.34, "density_g_per_cm3": 4.84, "volume_Å3_per_atom": 20.63, "magnetic_order": "none", "formation_energy_with_spin_orbit_eV_per_atom": -1.479, "band_gap_with_spin_orbit_eV": 0.0, "states_at_fermi_level_with_spin_orbit_per_eV_per_atom": 0.15, "dimensions_of_bonding": 3, "is_polar": false, "nearest_neighbours_Å": {"Sc–P": 2.6, "Sc–As": 2.73, "Sc–Bi": 2.88}, "neighbours": {"Sc1": "3 P (2 at 2.72 and 1 at 2.75 Å) and 3 As (1 at 2.73 and 2 at 2.76 Å) [ScP₃As₃ octahedron]", "Sc2": "3 P (1 at 2.60 and 2 at 2.73 Å), 2 As at 2.77 Å, 1 Bi at 2.90 Å and 2 Sc at 3.63 Å", "Sc3": "3 P (2 at 2.61 and 1 at 2.71 Å), 1 As at 2.78 Å, 2 Bi at 2.88 Å and 1 Sc at 3.51 Å [ScP₃As, with angles of 92, 93, 95 and 172°]", "Bi": "6 Sc (4 at 2.88 and 2 at 2.90 Å) [octahedron, angles 84 to 96°]", "As": "6 Sc at 2.73 to 2.78 Å", "P1": "6 Sc (4 at 2.61 and 2 at 2.75 Å)", "P2": "6 Sc at 2.60 to 2.73 Å"}, "shortest_distances_of_other_pairs_Å": {"Bi–Bi": 3.85}, "lowest_mixture_of_other_formulas": [{"formula": "ScP", "space_group": "Fm-3m", "share_of_atoms": 0.5, "formation_energy_eV_per_atom": -1.693, "structure_is_from": "the Materials Project"}, {"formula": "ScAs", "space_group": "Fm-3m", "share_of_atoms": 0.333, "formation_energy_eV_per_atom": -1.593, "structure_is_from": "the Materials Project"}, {"formula": "ScBi", "space_group": "P6_3/mmc", "share_of_atoms": 0.167, "formation_energy_eV_per_atom": -0.85, "structure_is_from": "our own calculations"}], "energy_above_that_mixture_meV_per_atom": 41}, "structure": {"cell": {"a": 16.929, "b": 3.854, "c": 7.806, "beta": 103.59}, "sites": [["Sc", "4i", 0.167, 0, 0.5874], ["Sc", "4i", 0.1764, 0, 0.0847], ["Sc", "4i", 0.4987, 0, 0.2742], ["Bi", "2a", 0, 0, 0], ["As", "4i", 0.3329, 0, 0.6657], ["P", "2c", 0, 0, 0.5], ["P", "4i", 0.3346, 0, 0.1683]], "relaxed_in": "r²SCAN", "before_relaxation": {"source": "a calculated one from the Alexandria database", "space_group": "C2/m", "cell": {"a": 16.954, "b": 3.846, "c": 7.83, "beta": 103.72}, "sites": [["Sc", "4i", 0.1668, 0, 0.588], ["Sc", "4i", 0.1774, 0, 0.0843], ["Sc", "4i", 0.4985, 0, 0.2763], ["Bi", "2a", 0, 0, 0], ["As", "4i", 0.3332, 0, 0.6664], ["P", "2c", 0, 0, 0.5], ["P", "4i", 0.3351, 0, 0.1683]]}}, "notes_on_the_results": {"notes": ["Through its 3 As and 3 P, Sc1 shares edges with 12 Sc, and corners with 6 Sc (Sc–P/As–Sc 176 to 180°). Through its 2 As and 3 P, Sc2 shares edges with 8 Sc, and corners with 9 Sc (Sc–P/As–Sc 96 to 177°). Through its 1 As and 3 P, Sc3 shares edges with 5 Sc, and corners with 10 Sc (Sc–P/As–Sc 95 to 180°). That count leaves out Bi.", "The formation energy is relative to hcp Sc (ferromagnetic in r²SCAN, unlike the real metal; the moments lower that metal by about 40 meV per Sc atom), rhombohedral Bi, black As (not its usual form) and black P (measured enthalpies usually start from red P or else from white P, which lies higher).", "No lower state came from starting with parallel spins."]}, "run_times": {"relaxation_and_ground_state": ["The learned potential PET-MAD, first guess at the structure, which DFT may not use (12 atoms): 9 s on 4 vCPUs (AMD EPYC).", "r²SCAN single point, 2 runs (12 atoms): 9 s (135 k-points, light settings) and 12 s (36 k-points, spin-polarised) on 4 vCPUs (AMD EPYC).", "r²SCAN single point, 3 runs (12 atoms): from 8 s (135 k-points, spin-polarised, light settings) to 10 s (405 k-points) on 16 vCPUs (AMD EPYC), summing to 26 s.", "r²SCAN relaxation (12 atoms, 160 k-points, 4 steps): 11 s on 16 vCPUs (AMD EPYC).", "r²SCAN single point with band energies (12 atoms, 200 k-points, bands at 282 k-points): 15 s on 16 vCPUs (AMD EPYC).", "r²SCAN single point with density of states (12 atoms, 96 k-points, 768-point k-mesh for the density of states): 17 s on 16 vCPUs (AMD EPYC).", "r²SCAN+SOC single point with density of states (12 atoms, 96 k-points, 768-point k-mesh for the density of states): 28 s on 16 vCPUs (AMD EPYC).", "Together these used 28 vCPU-minutes."]}}